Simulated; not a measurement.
{"formula": "La2Co2In", "space_group": "Cmmm", "property": "relaxed structure and formation energy", "method": {"name": "r²SCAN", "program": "dft", "known_error": "On magnetic metals in our tests, it missed measured formation enthalpies by 0.08 eV per atom and volumes by 2% on average. Its competing phases and elements may have used any of our builds. Put on one zero, their energies agreed within 0.13 meV per atom in nine of ten, but about one magnetic run in fifty ended in another state."}, "notes": ["A learned potential took the relaxation's first steps, and DFT finished it. No distortion of lower symmetry was looked for, except any that an order of spins or orbitals brings, so the crystal may be unstable against one.", "The hull is built from a list of measured and predicted phases of these elements, in the same method. Most of those were relaxed by a learned potential and then loosely by DFT, which in a few left the potential's cell as it was.", "In our tests the cohesive energies of 22 transition metals missed by 0.4 eV per atom on average, and a compound carries its elements' errors in proportion.", "The states at the Fermi level are averaged over about 0.1 eV.", "The formation energy is relative to double hcp La, ferromagnetic fcc Co (lower in r²SCAN than its usual form) and tetragonal In.", "r²SCAN puts the magnetic metals Cr, Fe and Co too low in energy beside many of their compounds, so one that has been made can seem unstable, most of all where that element is among its competing phases. In our tests, the formation energies of CoSb, Co₂P, Zr₂Co, HfCo₂, FeGe, FeSi and Cr₃Si lay about 0.1 to 0.2 eV per atom above measured ones, but those of Pt's alloys with Cr or Fe (CrPt₃, FePt, FePt₃ and Fe₃Pt) lay about as far below.", "r²SCAN can give a metal moments that are too large, or that the real one lacks, and can choose the wrong order."], "values": {"formation_energy_eV_per_atom": -0.243, "energy_above_hull_meV_per_atom": 61, "cohesive_energy_eV_per_atom": 4.19, "band_gap_eV": 0.0, "states_at_fermi_level_per_eV_per_atom": 0.47, "unenhanced_sommerfeld_coefficient_mJ_per_K2_per_mol_of_atoms": 1.12, "density_g_per_cm3": 7.05, "volume_Å3_per_atom": 24.04, "magnetic_order": "antiferromagnetic", "kind_of_order_is_decided_in_this_method": true, "net_moment_μB_per_formula_unit": 0.0, "dimensions_of_bonding": 3, "is_polar": false, "nearest_neighbours_Å": {"Co–Co": 2.26, "Co–In": 3.05, "La–Co": 3.06}, "neighbours": {"La": "6 Co (2 at 3.06 and 4 at 3.11 Å), 4 In at 3.48 Å and 5 La (1 at 3.85, 2 at 3.88 and 2 at 3.96 Å)", "Co": "2 Co at 2.26 Å (123° apart), 1 In at 3.05 Å and 6 La (2 at 3.06 and 4 at 3.11 Å)", "In": "2 Co at 3.05 Å (180° apart) and 8 La at 3.48 Å"}, "shortest_distances_of_other_pairs_Å": {"In–In": 3.96}, "lowest_mixture_of_other_formulas": [{"formula": "Co", "share_of_atoms": 0.378}, {"formula": "La5In3", "space_group": "I4/mcm", "share_of_atoms": 0.356, "formation_energy_eV_per_atom": -0.547, "structure_is_by_analogy": true}, {"formula": "La8CoIn3", "space_group": "P6_3mc", "share_of_atoms": 0.267, "formation_energy_eV_per_atom": -0.41, "structure_is_by_analogy": true}], "energy_above_that_mixture_meV_per_atom": 61}, "structure": {"cell": {"a": 3.961, "b": 14.374, "c": 4.223}, "sites": [["La", "4i", 0, 0.1338, 0], ["Co", "4j", 0, 0.2878, 0.5], ["In", "2c", 0.5, 0, 0.5]], "relaxed_in": "r²SCAN", "before_relaxation": {"source": "a calculated one from the Alexandria database", "space_group": "Cmmm", "cell": {"a": 3.939, "b": 14.343, "c": 4.113}, "sites": [["La", "4i", 0, 0.1375, 0], ["Co", "4j", 0, 0.2905, 0.5], ["In", "2c", 0.5, 0, 0.5]]}}, "notes_on_the_results": {"notes": ["Learned potentials relaxed some other structures of this formula and put them higher, and DFT didn't calculate them, so one may still be lower. The nearest are in space groups Pbam and P4/mbm, and are estimated to lie about 35 and 75 meV per atom higher.", "The relaxed crystal is itself among the listed phases, one from Alexandria."]}, "run_times": {"relaxation_and_ground_state": ["The learned potential PET-OMat, first guess at the structure, which DFT may not use (5 atoms): 8 s on 4 vCPUs (AMD EPYC).", "r²SCAN single point, 2 runs (5 atoms, spin-polarised): 9 s (72 k-points) and 32 s (800 k-points) on 4 vCPUs (Intel Xeon 6975P-C).", "r²SCAN relaxation (5 atoms, 336 k-points, spin-polarised, 6 steps): 35 s on 4 vCPUs (Intel Xeon 6975P-C).", "r²SCAN single point, 11 runs (light settings): from 10 s (5 atoms, 280 k-points) to 22 s (10 atoms, 144 k-points, spin-polarised) on 4 vCPUs (AMD EPYC), summing to 3.1 min.", "r²SCAN single point, 6 runs (spin-polarised): from 10 s (10 atoms, 144 k-points, light settings) to 19 s (10 atoms, 400 k-points) on 16 vCPUs (AMD EPYC), summing to 81 s.", "r²SCAN single point (5 atoms, 280 k-points, spin-polarised, light settings): 54 s on 4 vCPUs (AMD EPYC).", "r²SCAN relaxation (10 atoms, 192 k-points, spin-polarised, 5 steps): 19 s on 16 vCPUs (AMD EPYC).", "r²SCAN single point with band energies (10 atoms, 400 k-points, bands at 168 k-points, spin-polarised): 41 s on 16 vCPUs (AMD EPYC).", "Together these used 59 vCPU-minutes."]}}